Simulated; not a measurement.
{"formula": "SrP3", "space_group": "C2/m", "property": "self-trapping of a carrier as a small polaron", "of": {"carrier": "electron"}, "method": {"name": "r²SCAN supercell at one k-point, searched from several distortions in PBEsol, with the carrier's self-interaction avoided by taking its energy from an orbital of the distorted, neutral cell and its forces from a run with a twentieth of it, and corrected for the cell's size", "program": "VASP 6.6.1, with our DFT code for the permittivities, and pydefect 0.10.1 for the correction", "known_error": "In 34 cases in oxides and halides, of which only three were free holes, it agreed with measurement on whether a carrier traps itself."}, "notes": ["A starting distortion around a single atom was calculated for Sr, and for no other element.", "Only a few of the crystal's bonds and sites were distorted, so a trap elsewhere isn't ruled out."], "structure": {"cell": {"a": 11.533, "b": 7.442, "c": 8.612, "beta": 103.82}, "sites": [["Sr", "4i", 0.0423, 0, 0.2401], ["Sr", "4i", 0.2933, 0, 0.7234], ["P", "4i", 0.3275, 0, 0.3396], ["P", "4i", 0.4154, 0, 0.1338], ["P", "8j", 0.0976, 0.263, 0.5235], ["P", "8j", 0.1513, 0.2476, 0.987]], "relaxed_in": "r²SCAN", "starting_structure": "a calculated one from the Materials Project"}, "values": {"trapping_energy_eV": 0.0}, "ground_state": {"method": "r²SCAN", "program": "our DFT code", "energy_above_hull_meV_per_atom": 0, "magnetic_order": "none"}, "notes_on_the_results": {"notes": ["The supercell has 48 atoms, and its images lie 9.9 Å apart. In that cell, at one mean-value k-point, away from Γ, VASP relaxed three starting distortions with PBEsol, in which none bound the electron, and then the likeliest of them with r²SCAN. In r²SCAN, at that k-point, the undistorted cell's lowest empty orbital is 59% on P and 41% on Sr, counting only what lies within spheres about the atoms, which would miss much of it if it is s-like.", "No self-trapped electron was found. Held on a bonded pair of P that were 2.23 Å apart, it costs 0.79 eV more than a free electron at the conduction-band bottom, and is on the verge of spreading out. So the trapping energy is given as 0. A large polaron, wider than the cell, isn't ruled out.", "The remaining notes are on the crystal's structure and ground state.", "At its size, the gap in r²SCAN is typically 20 to 40% too narrow, by our tests, and can be under half the real one."]}, "run_times": {"this_property": ["Our DFT code, r²SCAN single point (16 atoms, 30 k-points): 11 s on 4 vCPUs (AMD EPYC).", "Our DFT code, r²SCAN DFPT Γ-point phonons, permittivity and Born charges with their ground state (16 atoms, 128 k-points, further k-points of its own for the field's response): 3.6 min on 16 vCPUs (AMD EPYC).", "pydefect, finite-size charge corrections: 3 s on 4 vCPUs (AMD EPYC)."]}}